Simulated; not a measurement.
{"formula": "TlHgO", "space_group": "C2/m", "property": "effective masses", "method": {"name": "r²SCAN+rVV10 without spin–orbit coupling or phonons, as the bare bands' conductivity masses, averaged over each edge's carriers at 300 K", "program": "The DFT code and BoltzTraP2 26.3.1", "known_error": "In our tests against HSE06 with spin–orbit coupling, r²SCAN's mean masses were 8% off for the electrons of 12 semiconductors and 13% off for the holes of nine, which were mostly too light."}, "notes": ["A carrier's mass is the harmonic mean over directions.", "The distance to the next band is the least at one k-point, among the states within 0.1 eV of the edge.", "Spin–orbit coupling on its heavy atoms can change the masses markedly.", "Coordinates of k are in the reciprocal axes of the conventional cell."], "caution": "The crystal's structure or ground state is in some doubt; see the notes after the results.", "structure": {"cell": {"a": 14.622, "b": 3.594, "c": 5.257, "beta": 91.54}, "sites": [["Tl", "4i", 0.1858, 0, 0.2461], ["Hg", "4i", 0.4355, 0, 0.3304], ["O", "4i", 0.3348, 0, 0.0532]], "relaxed_in": "r²SCAN+rVV10", "starting_structure": "a calculated one from the Open Quantum Materials Database"}, "values": {"electron_mass_mₑ": 0.23, "electron_masses_by_direction_mₑ": {"along b": 0.15, "at 15° from a": 0.25, "at 15° from the normal to the ab plane": 0.49}, "electron_mass_within_layers_mₑ": 0.21, "electron_density_of_states_mass_mₑ": 0.48, "effective_density_of_conduction_states_at_300_K_per_cm3": 8.4e+18, "conduction_bottom_at": "zone-boundary point k = (0.5, 0.5, 0)", "distance_to_the_next_conduction_band_eV": 0.86, "hole_mass_mₑ": 0.85, "hole_masses_by_direction_mₑ": {"at 19° from the normal to the bc plane": 0.51, "along b": 0.89, "at 19° from c": 2.2}, "hole_mass_within_layers_mₑ": 0.67, "hole_density_of_states_mass_mₑ": 1.7, "effective_density_of_valence_states_at_300_K_per_cm3": 5.7e+19, "valence_top_at": "near k = (1, 0.26, 0)", "distance_to_the_next_valence_band_eV": 1.5}, "ground_state": {"method": "r²SCAN+rVV10", "program": "dft", "energy_above_hull_meV_per_atom": 33, "magnetic_order": "none"}, "notes_on_the_results": {"notes": ["The remaining notes are on the crystal's structure and ground state.", "At its size, the gap in r²SCAN+rVV10 is typically 20 to 40% too narrow, by our tests, and can be under half the real one."]}, "run_times": {"this_property": ["r²SCAN+rVV10 single point with band energies, 2 runs (6 atoms, 162 k-points): 8 s (bands at 1 k-point) and 17 s (bands at 104 k-points) on 4 vCPUs (Intel Xeon).", "r²SCAN+rVV10 single point with band energies, 4 runs (6 atoms, 162 k-points): from 4 s (bands at 277 k-points) to 11 s (bands at 320 k-points) on 16 vCPUs, summing to 32 s.", "BoltzTraP2, band interpolation and Boltzmann transport (6 atoms, 2 bands, 608 irreducible k-points): 8 s on 4 vCPUs (AMD EPYC).", "Together these used 11 vCPU-minutes."]}}